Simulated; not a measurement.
{"formula": "WPd8", "space_group": "I4/mmm", "property": "optical response and colour of a metal", "method": {"name": "r²SCAN", "program": "dft", "known_error": "In our tests on 21 metals, its reflectance near 633 nm missed the measured one by 4 percentage points in the median, but by 19 to 28 in copper, TiN and AuAl₂, and in an earlier test by 38 in VN."}, "notes": ["The spectrum is that of independent particles, without local fields or spin–orbit coupling. The free electrons' damping isn't calculated, but taken as 0.1 eV. The transitions between bands are smeared by 0.1 eV, and their lifetimes, which would smooth peaks and dips, are left out.", "A reflectance is a flat surface's at normal incidence, and the colour is that of its mirror reflection in daylight. They and ε are means over polarisations. The film is free-standing and has that mean ε, and the sunlight is AM1.5G. The sphere is far smaller than the wavelength, and a value for a range is a mean over photon energy.", "The lowest plasmon is taken as the first energy at which ε₁ rises through zero with an ε₂ under 2, or under 5 if that zero is sharp. The strongest peak of energy loss can lie far higher. Over 8 eV ε₁ often grazes zero, so the plasmon can be many eV wide, and another zero could have counted. Its energy hasn't been tested against measurement."], "structure": {"cell": {"a": 8.258, "c": 3.922}, "sites": [["W", "2a", 0, 0, 0], ["Pd", "8h", 0.3383, 0.3383, 0], ["Pd", "8i", 0.3274, 0, 0]], "relaxed_in": "r²SCAN", "starting_structure": "a calculated one, made by putting other elements into a structure from the Materials Project or the Crystallography Open Database and relaxing it with the learned potential PET-OMat"}, "values": {"unscreened_plasma_energy_of_free_electrons_eV": 4.45, "least_unscreened_plasma_energy_over_polarisations_eV": 4.35, "polarisation_of_plasmon_and_onset": "none, as they are those of the mean ε", "lowest_plasmon_eV": 8.52, "interband_onset_eV": null, "reflectance_percent": {"450 nm": 70, "550 nm": 67, "633 nm": 68, "650 nm": 68}, "permittivity_at_633_nm": {"ε1": -9.8, "ε2": 37}, "interband_ε2": {"0.5 eV": 65, "0.75 eV": 58, "1 eV": 55, "1.25 eV": 54, "1.5 eV": 55, "2 eV": 35, "3 eV": 17, "5 eV": 5.3}, "plasmonic_quality_−ε1/ε2_at_633_nm": 0.27, "colour_CIELAB": {"L*": 86, "a*": 0, "b*": -2, "C*": 2}, "sunlight_absorbed_by_an_opaque_piece_percent": 31, "daylight_through_a_10_nm_film_percent": 11, "width_of_hyperbolic_range_eV": 0.0, "absorption_of_a_small_sphere_in_water_um2_per_um3": {"400 to 700 nm": 8.8, "700 to 1350 nm": 2.7}, "mean_interband_ε2_from_800_to_2500_nm": 57}, "ground_state": {"method": "r²SCAN", "program": "dft", "energy_above_hull_meV_per_atom": 0, "magnetic_order": "none"}, "notes_on_the_results": {"notes": ["The free electrons' plasma energy is 4.45 eV (4.5 across c and 4.4 along c). The mean ε₁ first rises through zero at 0.73 eV, but with an ε₂ of 64 that is too damped to count as a plasmon. The lowest zero that is sharp, or has little loss, is the plasmon at 8.52 eV.", "The mean ε₂ of the transitions between bands is already over 1 at 0.3 eV, the lowest energy that is looked at, so no onset is given. A clear window, in which it stays under 1 just above the plasmon, is looked for only where the plasmon lies under 5 eV.", "The absorption of a small sphere of it in water has no strong, clear peak between 0.5 and 5 eV, but rises to 100 μm² per μm³ by 5 eV. The sphere's plasmon needs ε₁ near −3.5 and a small ε₂.", "From 1.18 eV to 1.48 eV, ε₁ is negative for one polarisation and positive for another, and that is the widest of several such stretches. But to count as hyperbolic it has to be larger in size than ε₂ in both, and no such range is 0.05 eV wide. Within that stretch it comes nearest at 1.36 eV, where ε is 8.7 + 56i across c and −5.9 + 52i along c."]}, "run_times": {"this_property": ["r²SCAN single point with independent-particle optics (9 atoms, 648 k-points, 87 empty bands): 27 min on 4 vCPUs (AMD EPYC)."]}}